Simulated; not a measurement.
{"formula": "Ti5Mn4Au", "space_group": "P4/mmm", "property": "plasma frequency and Fermi velocity", "method": {"name": "r²SCAN", "program": "The DFT code and BoltzTraP2 26.3.1", "known_error": "In our tests on 28 metals, its plasma frequencies missed the measured ones by 13% in the median and were mostly too high, most of all in the magnets Fe and FeSn, at 1.7 and 2.6 times the measured."}, "notes": ["BoltzTraP2 interpolated the bands from 904 irreducible k-points. The sums over the Fermi surface are at 300 K, without spin–orbit coupling. The plasma frequency is Drude's, unscreened. All electrons are taken to have one mean free path λ, which isn't calculated. Correlations that make electrons heavier are left out.", "These are the figures of the magnetic order that is given, and can change much with that order.", "The remaining notes are on the crystal's structure and ground state.", "r²SCAN can give a metal moments that are too large, or that the real one lacks, and can choose the wrong order."], "caution": "The crystal's structure or ground state is in some doubt; see the notes after the results.", "values": {"plasma_frequency_eV": 3.6, "rms_fermi_velocity_1e5_m_per_s": 3.14, "resistivity_times_mean_free_path_1e-16_ohm_m2": 13.2, "lowest_plasma_frequency_eV": 3.32, "highest_plasma_frequency_eV": 3.73, "resistivity_times_mean_free_path_along_best_axis_1e-16_ohm_m2": 12.2, "resistivity_times_mean_free_path_along_worst_axis_1e-16_ohm_m2": 15.9, "spin_polarisation_of_current_percent": 0}, "structure": {"cell": {"a": 3.022, "c": 15.593}, "sites": [["Ti", "1a", 0, 0, 0], ["Ti", "2g", 0, 0, 0.1983], ["Ti", "2g", 0, 0, 0.3803], ["Mn", "2h", 0.5, 0.5, 0.0966], ["Mn", "2h", 0.5, 0.5, 0.2939], ["Au", "1d", 0.5, 0.5, 0.5]], "relaxed_in": "r²SCAN", "starting_structure": "a calculated one from the Alexandria database"}, "ground_state": {"method": "r²SCAN", "program": "dft", "energy_above_hull_meV_per_atom": 40, "magnetic_order": "ferrimagnetic", "kind_of_order_is_decided_in_this_method": false}, "notes_on_the_results": {"notes": ["The plasma frequency is 3.73 eV in the ab plane and 3.32 along c, with a root mean square of 3.60.", "The resistivity times λ is 12.2 × 10⁻¹⁶ Ω m² in the ab plane and 15.9 along c, with a harmonic mean of 13.2.", "The mean plasma frequency is 2.54 eV for the majority spin and 2.55 eV for the minority spin, which add in squares. In these sums the two spins have 0.23 and 0.48 states per eV and atom, with root-mean-square velocities of 3.91 and 2.70 × 10⁵ m/s. With one relaxation time, the current's spin polarisation is 0%.", "The remaining notes are on the crystal's structure and ground state.", "The magnetic order is undecided, since the lowest states are too close to rank with confidence."]}, "run_times": {"this_property": ["r²SCAN single point with band energies, 8 runs (10 atoms, 676 k-points, spin-polarised): from 14 s (bands at 63 k-points) to 40 s (bands at 320 k-points) on 16 vCPUs (AMD EPYC), summing to 3.3 min.", "BoltzTraP2, band interpolation and Boltzmann transport, 4 runs (10 atoms): from 6 s (22 bands, 144 irreducible k-points) to 20 s (22 bands, 904 irreducible k-points) on 4 vCPUs (AMD EPYC), summing to 46 s.", "Together these used 56 vCPU-minutes."]}}